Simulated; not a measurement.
{"formula": "AlGeSe3", "space_group": "P-31m", "property": "lattice thermal conductivity", "of": {"temperature_K": 600}, "method": {"name": "the phonons' Boltzmann equation with three-phonon, four-phonon and isotope scattering, and wave-like tunnelling between branches, on forces from r²SCAN+rVV10", "program": "The DFT code, phono3py 4.13 and FourPhonon 1.3, with our own scripts for the force constants", "known_error": "In our test of r²SCAN+rVV10 near 300 K on 14 crystals of layers or chains, and none of molecules, it was typically a factor of 1.4 from the measured value, and mostly too high."}, "notes": ["The crystal is taken as perfectly ordered, and any mixing of its elements on one kind of site, as in a solid solution, would usually lower the conductivity, and greatly if their masses differ widely.", "The conductivity is a mean over directions, for the perfect lattice as it is at 0 K, whether or not that survives to this temperature.", "The force constants were fitted to the forces in 96 randomly displaced supercells, with Born charges found by perturbation theory with r²SCAN.", "Across weak bonds the value is the least sure: in three layered crystals, other random supercells moved it by 11 to 24%, and the ratio of the best direction to the worst by up to 37%.", "The strongest bonds set the cubic forces' share, which says little of a loosely held atom.", "The carriers' medians are weighted by the heat that each mode carries, and that of the free path needn't be the product of the other two. These medians follow whichever modes still carry the heat, so more scattering can raise them.", "The carriers' speed along a direction is only its part that way, and the figures that name no direction are of the mean.", "Branches are counted from the lowest at each wavevector.", "The phonons' mesh has 1,089 wavevectors, and a listed mode's share of the heat is that of all its equivalent wavevectors together. The modes nearest Γ also stand for the longer waves that the mesh misses, so their shares, and those of the lowest frequencies, depend on the mesh.", "Tunnelling between branches is in the conductivity, and is left out of the shares of the heat and of the medians.", "Wavevectors q are in the reciprocal axes of the conventional cell.", "The remaining notes are on the crystal's structure and ground state.", "The gap in r²SCAN+rVV10 is typically 20 to 30% too narrow, by our tests."], "caution": "Some of these results are doubtful; see the notes after them.", "structure": {"cell": {"a": 6.364, "c": 6.694}, "sites": [["Al", "2c", "1/3", "2/3", 0], ["Ge", "2e", 0, 0, 0.174], ["Se", "6k", 0.3641, 0, 0.2441]], "relaxed_in": "r²SCAN+rVV10", "starting_structure": "a calculated one, made by putting other elements into a structure from the Materials Project or the Crystallography Open Database and relaxing it with the learned potential PET-OMat"}, "values": {"conductivity_W_per_m_K": 3.1, "conductivity_by_axis_W_per_m_K": {"a": 4.3, "b": 4.3, "c": 0.81}, "isotopically_pure_conductivity_W_per_m_K": 3.2, "conductivity_in_100_nm_grains_W_per_m_K": 2.3, "conductivity_by_axis_within_one_100_nm_grain_W_per_m_K": {"a": 3.1, "b": 3.1, "c": 0.5}, "frequency_below_which_heat_is_carried_in_100_nm_grains_cm-1": {"50%": 51, "90%": 93}, "percent_of_heat_by_the_lowest_three_branches_in_100_nm_grains": 84, "lattice_thermal_diffusivity_mm2_per_s": 1.8, "isochoric_heat_capacity_MJ_per_m3_K": 1.73, "heat_carriers": {"median_free_path_nm": 37, "median_speed_km_per_s": 2.8, "median_lifetime_ps": 9.4, "percent_of_heat_capacity_that_carries_half_the_heat": 1.0}, "heat_carriers_along_the_best_direction": {"median_speed_km_per_s": 2.5, "median_lifetime_ps": 8.8, "percent_of_heat_capacity_that_carries_half_the_heat": 0.64}, "heat_carriers_along_the_worst_direction": {"median_speed_km_per_s": 1.7, "median_lifetime_ps": 26, "percent_of_heat_capacity_that_carries_half_the_heat": 0.09}, "frequency_below_which_heat_is_carried_cm-1": {"50%": 46, "90%": 88}, "percent_of_heat_by_frequency_cm-1": {"0 to 20": 12, "20 to 40": 34, "40 to 60": 28, "60 to 80": 14, "80 to 100": 6, "100 to 120": 3, "over 120": 4}, "percent_of_heat_by_branch": {"1": 21, "2": 27, "3": 40, "4": 2, "5": 3, "6": 1, "7 to 30": 6}, "modes_that_carry_the_most_heat": [{"branch": 3, "at": "q = (1/11, 0, 1/9)", "equivalent_wavevectors": 12, "frequency_cm-1": 30, "speed_km_per_s": 5.0, "lifetime_ps": 24, "percent_of_heat": 6.4}, {"branch": 3, "at": "q = (1/11, 0, 0)", "equivalent_wavevectors": 6, "frequency_cm-1": 29, "speed_km_per_s": 5.1, "lifetime_ps": 28, "percent_of_heat": 4.3}, {"branch": 2, "at": "q = (1/11, 0, 1/9)", "equivalent_wavevectors": 12, "frequency_cm-1": 18, "speed_km_per_s": 3.0, "lifetime_ps": 32, "percent_of_heat": 3.2}, {"branch": 1, "at": "q = (1/11, 0, 1/9)", "equivalent_wavevectors": 12, "frequency_cm-1": 15, "speed_km_per_s": 2.2, "lifetime_ps": 53, "percent_of_heat": 2.7}, {"branch": 3, "at": "q = (1/11, 0, 2/9)", "equivalent_wavevectors": 12, "frequency_cm-1": 32, "speed_km_per_s": 4.1, "lifetime_ps": 18, "percent_of_heat": 2.6}, {"branch": 2, "at": "q = (1/11, 0, 1/3)", "equivalent_wavevectors": 12, "frequency_cm-1": 31, "speed_km_per_s": 4.0, "lifetime_ps": 17, "percent_of_heat": 2.2}, {"branch": 2, "at": "q = (1/11, 0, 4/9)", "equivalent_wavevectors": 12, "frequency_cm-1": 33, "speed_km_per_s": 4.3, "lifetime_ps": 14, "percent_of_heat": 2.1}, {"branch": 2, "at": "q = (1/11, 0, 0)", "equivalent_wavevectors": 6, "frequency_cm-1": 17, "speed_km_per_s": 3.1, "lifetime_ps": 36, "percent_of_heat": 2.1}], "heat_capacity_weighted_anharmonic_linewidth_percent_of_frequency": 4.7, "cubic_forces_at_classical_thermal_displacements_percent_of_harmonic": 23, "four_phonon_percent_of_heat_carrying_phonons_scattering": 6, "tunnelling_percent_of_conductivity": 7}, "ground_state": {"method": "r²SCAN+rVV10", "program": "dft", "energy_above_hull_meV_per_atom": 12, "magnetic_order": "none"}, "notes_on_the_results": {"notes": ["The conductivity would be 7% higher without four-phonon scattering, and 4% lower in the relaxation-time approximation.", "Our own correction for the longest sound waves, which phono3py's mesh samples poorly, gives 8% of the conductivity.", "The grains' walls are taken to scatter every phonon. The conductivity in grains includes 0.21 W/(m K) of tunnelling, which was calculated again with the walls' scattering added to the modes' widths. The values by axis within one grain include tunnelling.", "Tunnelling isn't calculated again for the mean values without four-phonon scattering and with one isotope of each element, but is held at 0.21 W/(m K).", "By the fitted force constants, the lowest optical mode at Γ is 85 cm⁻¹, moving the atoms mostly along c, with 63% of its kinetic energy on Ge and 30% on Se; and the lowest mode of the waves that double the cell, at A, is 16 cm⁻¹, moving the atoms mostly perpendicular to c, with 70% of its kinetic energy on Se and 21% on Ge. Under 40 cm⁻¹ the fit can be off by tens of cm⁻¹, and can hide a weak instability. A mode can be low because its atoms are heavy, so these shares needn't show which atom is held most loosely.", "At 600 K its phonons are strongly damped. Heat then also shifts their frequencies, which is left out, and can change the value by a third or more.", "A separate calculation of its harmonic spectrum, by frozen waves, found no imaginary mode at its own wavevectors."]}, "run_times": {"this_property": ["Drawing of randomly displaced supercells: 1 s on 4 vCPUs (AMD EPYC).", "r²SCAN+rVV10 single point, 94 runs: from 6 s (30 atoms, 9 k-points) to 47 s (50 atoms, 12 k-points) on 16 vCPUs, summing to 22 min.", "r²SCAN+rVV10 single point, 6 runs (30 atoms, 2×2×2 k-mesh): 24 to 26 s each on 4 vCPUs (AMD EPYC), summing to 2.6 min.", "r²SCAN DFPT permittivity and Born charges with their ground state (10 atoms, 81 k-points, further k-points of its own for the field's response): 26 s on 16 vCPUs (AMD EPYC).", "phono3py and FourPhonon, phonon Boltzmann transport with three-phonon scattering and randomly sampled four-phonon processes, after a fit of force constants to given forces (10 atoms, 1,089 three-phonon q-points): 5.5 min on 16 vCPUs (AMD EPYC).", "Together these used 7.5 vCPU-hours."]}}